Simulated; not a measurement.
{"formula": "Sb4As3", "space_group": "R-3m", "property": "Bader charges", "method": {"name": "r²SCAN+rVV10, with Bader's analysis of the density", "program": "our DFT code", "known_error": "In our tests on over 100 crystals, our DFT code's and VASP's mean charges of an element differed by 0.01 e in the median, and by about 0.3 e at most, in perchlorates, where our DFT code's match a calculation with all the electrons."}, "notes": ["Sites are numbered by element in the order of the structure's list, and are given only where an element's atoms differ by 0.05 e or more.", "A Bader charge is not an oxidation state: in a salt it's usually smaller, and in an alloy it also counts how the atoms share the space.", "Our own script averages the atoms' charges, and gives any maximum of the density on a bond between two like atoms of a non-metal or metalloid to those atoms.", "Electrons between the atoms, as in an electride, count as an atom's unless the density has a maximum there.", "The values leave out spin–orbit coupling."], "structure": {"cell": {"a": 4.092, "c": 77.257}, "sites": [["Sb", "6c", 0, 0, 0.0316], ["Sb", "6c", 0, 0, 0.1771], ["Sb", "6c", 0, 0, 0.2549], ["Sb", "6c", 0, 0, 0.4581], ["As", "6c", 0, 0, 0.1071], ["As", "6c", 0, 0, 0.3194], ["As", "6c", 0, 0, 0.3941]], "relaxed_in": "r²SCAN+rVV10", "starting_structure": "a calculated one, made by putting other elements into a structure from the Materials Project or the Crystallography Open Database and relaxing it with the learned potential PET-OMat"}, "values": {"mean_charges_e": {"Sb": 0.27, "As": -0.36}, "charges_of_unlike_sites_e": {"Sb1": 0.39, "Sb2": 0.0, "Sb3": 0.39, "Sb4": 0.3, "As1": -0.38, "As2": -0.31, "As3": -0.39}, "mean_basin_volumes_Å3": {"Sb": 27.8, "As": 25.2}}, "ground_state": {"method": "r²SCAN+rVV10", "program": "our DFT code", "energy_above_hull_meV_per_atom": 18, "magnetic_order": "none"}, "run_times": {"this_property": ["Our DFT code, r²SCAN+rVV10 single point with Bader charges (14 atoms, 361 k-points): 21 s on 16 vCPUs (AMD EPYC)."]}}